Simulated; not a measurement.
{"formula": "Cs3AlGe2O7", "space_group": "C2/c", "property": "Seebeck coefficient against doping and temperature", "of": {"carriers": "electrons"}, "method": {"name": "Boltzmann equation at a constant relaxation time, on HSE06's bands with spin–orbit coupling, as our own script fitted them to its levels and r²SCAN's", "program": "The DFT code and BoltzTraP2 26.3.1", "known_error": "In our only tests with gaps over 1 eV in r²SCAN, on three oxides and TiCoSb, whose gaps reach 2.2 eV, it fell short of all 14 measured coefficients, typically by a third. Our checks add no k-points between the lines that a note describes, so a value can occasionally be off by several times what they show, above all where many bands cross near an edge, as in a supercell."}, "notes": ["Each mass is that of one parabolic band with as many electrons and the same conductivity or Seebeck coefficient.", "The values without an axis are for grains of all orientations side by side. In so low a symmetry the axes are the conductivity's principal ones, which are found anew at each doping and temperature.", "While one sign of carrier conducts, the coefficient depends on how the relaxation time changes with energy, and not on its length. The second set of values has scattering in proportion to the density of states, which in doped crystals missed measurements by more, nearly always falling short, and sometimes had the wrong sign.", "The highest power factor is sought among the dopings of 10¹⁷ to 10²¹ per cm³ that give the coefficient the carriers' own sign, and leave the Fermi level within 0.5 eV of the gap.", "Doping only moves the Fermi level in the static crystal's bands, which is crude at 10²¹ per cm³. Phonon drag and polarons are left out, and whether the crystal can be so doped or so heated isn't calculated.", "The remaining notes are on the crystal's structure and ground state.", "The gap in r²SCAN is typically 20 to 30% too narrow, by our tests."], "caution": "Some of these results are doubtful; see the notes after them.", "structure": {"cell": {"a": 9.684, "b": 17.272, "c": 7.657, "beta": 126.72}, "sites": [["Cs", "4e", 0, 0.0125, 0.25], ["Cs", "8f", 0.2112, 0.1956, 0.7307], ["Al", "4e", 0, 0.4415, 0.25], ["Ge", "8f", 0.1618, 0.4009, 0.7388], ["O", "4e", 0, 0.6444, 0.25], ["O", "8f", 0.1005, 0.3788, 0.476], ["O", "8f", 0.1403, 0.1361, 0.0607], ["O", "8f", 0.158, 0.4979, 0.2661]], "relaxed_in": "r²SCAN", "starting_structure": "a measured one from the Crystallography Open Database"}, "values": {"net_doping_per_cm3": [1e+18, 1e+19, 1e+20, 1e+21], "seebeck_coefficient_microvolt_per_K": {"300 K": [-378, -190, -57, null], "600 K": [-468, -274, -107, null], "900 K": [-522, -326, -146, null]}, "seebeck_coefficient_with_scattering_by_density_of_states_microvolt_per_K": {"300 K": [-333, -150, -35, null], "600 K": [-421, -228, -72, null], "900 K": [-472, -276, -103, null]}, "seebeck_coefficient_by_axis_microvolt_per_K": {"best conducting": {"300 K": [-378, -190, -57, null], "600 K": [-469, -274, -107, null], "900 K": [-522, -326, -147, null]}, "second": {"300 K": [-378, -190, -57, null], "600 K": [-468, -274, -107, null], "900 K": [-522, -326, -146, null]}, "third": {"300 K": [-378, -190, -57, null], "600 K": [-468, -273, -106, null], "900 K": [-521, -324, -145, null]}}, "conductivity_over_relaxation_time_1e18_per_ohm_m_s": {"300 K": [0.068, 0.67, 6.4, null], "600 K": [0.066, 0.66, 6.3, null], "900 K": [0.064, 0.64, 6.1, null]}, "conductivity_over_relaxation_time_by_axis_1e18_per_ohm_m_s": {"best conducting": {"300 K": [0.07, 0.69, 6.6, null], "600 K": [0.068, 0.68, 6.5, null], "900 K": [0.066, 0.66, 6.4, null]}, "second": {"300 K": [0.069, 0.69, 6.5, null], "600 K": [0.067, 0.67, 6.4, null], "900 K": [0.065, 0.65, 6.2, null]}, "third": {"300 K": [0.065, 0.64, 6.0, null], "600 K": [0.063, 0.62, 5.9, null], "900 K": [0.061, 0.6, 5.8, null]}}, "fermi_level_above_the_conduction_band_bottom_eV": {"300 K": [-0.05, 0.02, 0.18, null], "600 K": [-0.15, -0.02, 0.17, null], "900 K": [-0.28, -0.09, 0.15, null]}, "conductivity_mass_in_electron_masses": {"300 K": [0.42, 0.42, 0.44, null], "600 K": [0.43, 0.43, 0.45, null], "900 K": [0.44, 0.44, 0.46, null]}, "seebeck_mass_in_electron_masses": {"300 K": [0.41, 0.41, 0.42, null], "600 K": [0.41, 0.41, 0.42, null], "900 K": [0.42, 0.42, 0.42, null]}, "highest_power_factor_over_relaxation_time_1e10_W_per_m_K2_s": {"300 K": 2.6, "600 K": 7.3, "900 K": 13}, "doping_at_that_power_factor_per_cm3": {"300 K": 2e+19, "600 K": 7e+19, "900 K": 1e+20}, "seebeck_coefficient_at_that_power_factor_microvolt_per_K": {"300 K": -133, "600 K": -132, "900 K": -138}, "gap_of_these_bands_eV": 5.29}, "ground_state": {"method": "r²SCAN", "program": "dft", "energy_above_hull_meV_per_atom": 0, "magnetic_order": "none"}, "notes_on_the_results": {"notes": ["The bands are r²SCAN's, corrected by a fit to HSE06's own levels at 35 k-points. Near the edges the fit misses a point that is left out of it by about 1 meV, on average.", "The bands have a gap of 5.29 eV, against a gap of 4.29 eV in r²SCAN with spin–orbit coupling.", "Within 0.3 eV of their bottom, the conduction bands have minima at Γ (one valley).", "The sums count the calculated bands' states within 1.2 eV of the band edges, with BoltzTraP2's limit on the Fermi function's argument (fd._FD_XMAX) set to 60. For the second set, our script finds the mean squared velocity at each energy in bins of 0.005 meV, on up to eight randomly shifted k-meshes.", "BoltzTraP2 interpolated the bands from 338 k-points that symmetry leaves distinct, and misses further points near the edges by about 1 meV. The crystal's lattice planes lie up to 8.6 Å apart, so each k-point near a band edge was put on a line of 12 across the zone, at right angles to those planes. As a check, the sums were repeated with lines of half as many, and with a Fourier series that is smoother from one line to the next, each time with other random shifts. That changes the given tables of Seebeck coefficients and conductivities by 3% or less, with a coefficient's size taken as at least 86 μV/K and at most 500.", "A null Seebeck coefficient at one doping is where the Fermi level would lie over 0.5 eV beyond the gap, which wasn't calculated."]}, "run_times": {"this_property": ["r²SCAN+SOC single point with band energies, 5 runs (26 atoms, 3×3×3 k-mesh): from 20 s (bands at 4 k-points) to 2.2 min (bands at 67 k-points) on 16 vCPUs, summing to 5.9 min.", "Gaussian-process model of a hybrid's correction to the bands, 3 runs: 1 to 2 s each on 4 vCPUs (AMD EPYC), summing to 5 s.", "HSE06+SOC single point with band energies, 4 runs (26 atoms, 9 k-points, light settings): from 2.2 min to 3.8 min (both of those: bands at 9 k-points) on 32 vCPUs (Intel Xeon), summing to 11 min.", "r²SCAN+SOC single point with band energies, 3 runs (26 atoms, 3×3×3 k-mesh, bands at 79 k-points): 88 s to 2.8 min each on 16 vCPUs (Intel Xeon), summing to 6.0 min.", "BoltzTraP2, band interpolation and Boltzmann transport, 3 runs (26 atoms, 16 bands): from 18 s (249 irreducible k-points) to 25 s (338 irreducible k-points) on 4 vCPUs (AMD EPYC), summing to 65 s.", "BoltzTraP2, band interpolation and search for valleys (26 atoms, 16 bands, 107 irreducible k-points): 4 s on 4 vCPUs (AMD EPYC).", "Together these used 9.3 vCPU-hours."]}}